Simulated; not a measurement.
{"formula": "LaPtCuSn2", "space_group": "P2_1/m", "property": "relaxed structure and formation energy", "method": {"name": "r²SCAN", "program": "our DFT code", "known_error": "On alloys and other crystals with few anions or none in our tests, it missed measured formation enthalpies by 0.05 eV per atom and volumes by 1.5% on average. Its competing phases and elements may have used any of our builds. Put on one zero, their energies agreed within 0.13 meV per atom in nine of ten, but about one magnetic run in fifty ended in another state."}, "notes": ["A learned potential took the relaxation's first steps, and DFT finished it. No distortion of lower symmetry was looked for, except any that an order of spins or orbitals brings, so the crystal may be unstable against one.", "The values with spin–orbit coupling rest on a further run, with no atom moved. All the others leave it out. In our tests on six compounds, our DFT code and VASP differed by 0.01 eV per atom on average in the coupling's effect on the formation energy.", "The hull is built from a list of measured and predicted phases of these elements, in the same method. Most of those were relaxed by a learned potential and then loosely by DFT, which in a few left the potential's cell as it was.", "In our tests the cohesive energies of 22 transition metals missed by 0.4 eV per atom on average, and a compound carries its elements' errors in proportion.", "The states at the Fermi level are averaged over about 0.1 eV.", "A label such as Sn1 counts that element's sites, in the structure's order.", "The formation energy is relative to double hcp La, fcc Pt, fcc Cu and grey Sn.", "Our list of phases has no other structure of this formula, so none was compared.", "r²SCAN puts grey tin, the reference for Sn, about 0.1 eV per atom too far below white tin, the metal (against the real difference in Mehl et al., arXiv:2010.07168). So a metal's formation energy can be about 0.1 eV too high for each Sn atom, as our fit to measured intermetallics also finds, with a wide scatter. That changes its energy above the hull only where elemental Sn is a competing phase."], "values": {"formation_energy_eV_per_atom": -0.769, "energy_above_hull_meV_per_atom": 1, "cohesive_energy_eV_per_atom": 4.77, "band_gap_eV": 0.0, "states_at_fermi_level_per_eV_per_atom": 0.42, "unenhanced_sommerfeld_coefficient_mJ_per_K2_per_mol_of_atoms": 0.98, "density_g_per_cm3": 9.52, "volume_Å3_per_atom": 22.15, "magnetic_order": "none", "formation_energy_with_spin_orbit_eV_per_atom": -0.758, "band_gap_with_spin_orbit_eV": 0.0, "states_at_fermi_level_with_spin_orbit_per_eV_per_atom": 0.42, "dimensions_of_bonding": 3, "is_polar": false, "nearest_neighbours_Å": {"Cu–Sn": 2.6, "Pt–Sn": 2.65, "La–Cu": 3.28}, "neighbours": {"La": "4 Cu (1 at 3.28, 2 at 3.45 and 1 at 3.63 Å), 8 Sn at 3.41 to 3.61 Å and 4 Pt (2 at 3.47 and 2 at 3.49 Å) [1 more Sn at 3.93 Å]", "Pt": "5 Sn (1 at 2.65, 3 at 2.68 and 1 at 2.69 Å) and 4 La (2 at 3.47 and 2 at 3.49 Å)", "Cu": "4 Sn (1 at 2.60, 2 at 2.63 and 1 at 2.65 Å), 2 Cu at 2.96 Å and 4 La (1 at 3.28, 2 at 3.45 and 1 at 3.63 Å) [2 more Cu at 3.46 Å]", "Sn1": "4 Cu (1 at 2.60, 2 at 2.63 and 1 at 2.65 Å), 1 Pt at 2.65 Å and 4 La (2 at 3.41 and 2 at 3.49 Å) [1 more La at 3.93 Å]", "Sn2": "4 Pt (3 at 2.68 and 1 at 2.69 Å), 4 Sn (2 at 3.19 and 2 at 3.21 Å) and 4 La (2 at 3.60 and 2 at 3.61 Å) [distorted cuboctahedron]"}, "lowest_mixture_of_other_formulas": [{"formula": "La3Pt4Sn6", "space_group": "P2_1/m", "share_of_atoms": 0.65, "formation_energy_eV_per_atom": -0.992, "structure_is_by_analogy": true}, {"formula": "LaCu2Sn2", "space_group": "P4/nmm", "share_of_atoms": 0.25, "formation_energy_eV_per_atom": -0.501, "structure_is_from": "the Materials Project"}, {"formula": "Cu", "share_of_atoms": 0.1}], "energy_above_that_mixture_meV_per_atom": 1}, "structure": {"cell": {"a": 4.535, "b": 4.514, "c": 10.821, "beta": 90.84}, "sites": [["La", "2e", 0.2386, 0.25, 0.2407], ["Pt", "2e", 0.2524, 0.25, 0.633], ["Cu", "2e", 0.7888, 0.25, 1.0001], ["Sn", "2e", 0.279, 0.25, 0.8779], ["Sn", "2e", 0.7487, 0.25, 0.5004]], "relaxed_in": "r²SCAN", "before_relaxation": {"source": "a calculated one from the Open Quantum Materials Database", "space_group": "P2_1/m", "cell": {"a": 4.581, "b": 4.524, "c": 10.845, "beta": 91.18}, "sites": [["La", "2e", 0.2352, 0.25, 0.2405], ["Pt", "2e", 0.2547, 0.25, 0.6339], ["Cu", "2e", 0.8044, 0.25, 0.9995], ["Sn", "2e", 0.293, 0.25, 0.8786], ["Sn", "2e", 0.7493, 0.25, 0.5013]]}}, "notes_on_the_results": {"notes": ["No lower state came from starting with parallel or opposed spins."]}, "run_times": {"relaxation_and_ground_state": ["The learned potential PET-MAD, first guess at the structure, which DFT may not use (10 atoms): 11 s on 4 vCPUs (AMD EPYC).", "Our DFT code, r²SCAN single point, 2 runs (10 atoms): 14 s (144 k-points, light settings) and 17 s (50 k-points, spin-polarised) on 4 vCPUs (AMD EPYC).", "Our DFT code, r²SCAN single point, 9 runs: from 9 s (10 atoms, 144 k-points, spin-polarised, light settings) to 28 s (20 atoms, 72 k-points, spin-polarised, light settings) on 16 vCPUs (AMD EPYC), summing to 2.4 min.", "Our DFT code, r²SCAN relaxation, 2 runs (10 atoms, 6 steps): 19 s (168 k-points) and 27 s (384 k-points) on 16 vCPUs (AMD EPYC).", "Our DFT code, r²SCAN single point with band energies (10 atoms, 196 k-points, bands at 291 k-points): 16 s on 16 vCPUs (AMD EPYC).", "Our DFT code, r²SCAN single point with density of states (10 atoms, 96 k-points, 768-point k-mesh for the density of states): 12 s on 16 vCPUs (AMD EPYC).", "Our DFT code, r²SCAN+SOC single point with density of states (10 atoms, 96 k-points, 768-point k-mesh for the density of states): 41 s on 16 vCPUs (AMD EPYC).", "Together these used 71 vCPU-minutes."]}}